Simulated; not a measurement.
{"material": "amorphous SiO₂/largely crystalline HfO₂ with an oxide layer of 75% P and 25% Pa", "family": "dipole layers between amorphous silica and largely crystalline hafnia", "design": {"dopant": "P", "codopant": "Pa", "share": 25}, "added_cations_1e14_per_cm2": {"P": 5.44, "Pa": 1.81}, "method": "Learned potentials made this structure. NEP89 quenched the two films, and PET-MAD relaxed them, and then, with every mass set to 25 u, melted the middle of the stack at 5000 K, held it at 3200 K for 4.5 ps, cooled it to 1400 K in 9 ps and then to 100 K, and relaxed it. r²SCAN at 500 eV (PAW, Γ point, dipole correction) then relaxed it for up to 12 steps, towards 0.12 eV/Å. Atoms tagged 0 stayed where the potentials put them, and those tagged 2 moved as one body. The undoped stacks' and crystalline oxides' values were calculated beforehand in the DFT code, with the same PAW files. A threshold shift is the vacuum step of a blank, which is the same stack with a layer of HfO₂, less this stack's. In trials with P alone, no chain of bonds joined the silica to the hafnia in 3 of 16 cells. The shift of such a cell is that of two separate faces with the oxide between them, and not of a bonded gate stack.", "check_against_measurements": "This method missed its check: for six elements, differences between mean shifts were 0.32 V off, where 0.25 was allowed and predicting no change gives 0.44. That supports a large change's direction, and not its size. The other quantities are unchecked. No measured shift was compared for P. No measured shift was compared for Pa.", "limits": "There is no silicon channel, gate metal or fixed charge, and the layer was put at the interface by hand. The potentials have no explicit long-range electrostatics. PET-MAD's energies favour large dipoles more than r²SCAN's do, so it probably exaggerates differences between layers. The slab's free faces can set its gap. The melt's height is fixed by an assumed volume for each oxide, which the added thickness mostly repeats.", "note": "This is one small glass. Its step scatters from glass to glass by 0.6 to 1.2 V, depending on the layer, so only the mean of many is a prediction. A state's shares are as the DFT code divides it among the atoms, and another division would give other shares.", "zero_of_the_shifts": "The blank only adds HfO₂ to HfO₂, which should shift nothing, yet its vacuum step lies 0.26 ± 0.05 V from that of the stack with no layer, for an unknown cause. So the zero of these shifts is unsure by about that much, and those from the blank were mostly more negative than the measured ones.", "threshold_shift_of_all_cells_V": {"mean": -0.594, "standard_error": 0.094, "cells": 126, "mean_from_the_stack_with_no_layer": -0.326}, "r2SCAN": {"vacuum_step_hafnia_less_silica_eV": 0.645, "slab_gap_eV": 2.092, "highest_filled_state_shares": {"O": 0.95, "Si": 0.0, "Hf": 0.05, "P": 0.0, "Pa": 0.0}, "lowest_empty_state_shares": {"O": 0.09, "Si": 0.0, "Hf": 0.0, "P": 0.0, "Pa": 0.91}, "threshold_shift_V": -2.073, "largest_force_left_eV_per_angstrom": 0.115, "dopants": {"P": {"effective_coordination_number": 3.84, "oxygen_bond_angstrom": 1.534, "share_of_its_oxygens_on_Si": 0.27, "share_of_its_oxygens_on_Hf": 0.32}, "Pa": {"effective_coordination_number": 4.94, "oxygen_bond_angstrom": 2.138, "share_of_its_oxygens_on_Si": 0.17, "share_of_its_oxygens_on_Hf": 0.42}}, "Si_O_Si_bridges": 44, "oxygens_on_one_Si": 8, "O_O_bonds": 0}, "structure_from_the_learned_potentials": {"cell_angstrom": [10.5, 10.5, 30.0], "elements": "O Si Si Si O O O Si O O O Si Si O Si O Si Si Si O Si O O Si O O O Si Si O O O O O Si O O Si O O Si O O O O Si O O Si O O O O Si O Si O O O Si Si O O Si O O O O O O O O O O O O O O O Hf O O O Hf O O O Hf O O Hf O Hf O O O O Hf O O O Hf O O Hf O O Hf Hf Hf O O O Hf O Hf O O O O O Hf Hf Hf Hf O O O Hf Hf O O Hf O O O Hf Hf Hf O Hf O O O P O O O P P O O O Pa P O O P O O O O O O O O O O O Pa O P", "tags": "0011110000011011100100011010011000111010011111001101010011111000110111101221211111121212122121112112222112212112212122121212211112221222112122211111111111111111111111111111", "positions_angstrom": [[3.377, 3.662, 5.787], [4.443, 4.417, 6.771], [7.167, 6.54, 8.995], [3.701, 0.844, 13.02], [7.447, 6.134, 13.057], [3.991, 4.796, 12.752], [4.053, 10.207, 8.235], [3.452, 9.07, 7.232], [10.32, 10.194, 5.6], [0.429, 7.787, 6.884], [9.6, 4.135, 7.098], [5.186, 8.762, 11.849], [4.852, 0.078, 9.545], [0.727, 4.237, 5.143], [4.953, 3.562, 12.268], [3.731, 0.967, 10.29], [0.69, 6.454, 12.994], [1.226, 7.245, 8.232], [0.24, 4.218, 8.217], [0.877, 2.08, 18.47], [5.361, 7.169, 6.715], [0.87, 9.965, 8.055], [9.397, 2.346, 5.11], [9.733, 7.66, 10.563], [0.898, 1.078, 9.94], [4.699, 8.564, 6.328], [8.205, 2.411, 10.254], [9.644, 3.925, 5.511], [10.428, 0.563, 8.73], [2.185, 6.843, 12.508], [8.98, 0.094, 9.332], [4.219, 6.012, 6.648], [7.773, 5.666, 7.742], [6.551, 6.678, 5.723], [2.262, 1.596, 10.648], [4.856, 3.456, 10.659], [10.321, 3.687, 9.642], [0.819, 9.331, 6.555], [4.657, 2.15, 12.968], [2.749, 7.837, 8.07], [1.814, 3.294, 5.99], [8.442, 7.351, 9.623], [2.292, 1.229, 12.256], [4.437, 9.959, 12.616], [6.5, 3.931, 12.438], [3.503, 6.126, 11.927], [6.019, 4.172, 6.378], [0.948, 5.666, 8.328], [7.751, 0.905, 10.034], [6.296, 0.808, 9.317], [9.992, 1.498, 7.477], [9.494, 8.794, 15.948], [1.41, 1.772, 5.579], [3.637, 4.093, 9.825], [2.364, 9.515, 6.104], [7.235, 5.285, 6.233], [4.619, 7.289, 12.054], [2.372, 3.167, 10.271], [0.503, 7.886, 9.587], [9.406, 3.305, 10.917], [7.261, 5.166, 11.728], [4.112, 3.984, 8.295], [5.928, 7.349, 8.243], [10.37, 1.303, 5.896], [6.584, 5.815, 10.372], [10.145, 2.68, 12.19], [1.483, 3.366, 7.588], [9.191, 8.912, 11.55], [5.182, 9.193, 10.304], [8.703, 4.694, 11.288], [3.332, 5.609, 10.374], [8.346, 4.826, 5.116], [10.317, 3.369, 16.574], [3.397, 5.322, 23.073], [10.396, 0.071, 23.07], [6.938, 9.481, 19.205], [6.896, 7.849, 22.883], [5.296, 3.903, 20.693], [10.43, 4.337, 18.971], [1.618, 5.739, 19.205], [5.066, 6.72, 21.243], [8.888, 0.588, 17.572], [1.827, 1.54, 21.195], [10.397, 3.848, 24.459], [3.375, 6.817, 19.1], [8.645, 2.554, 24.83], [8.457, 1.338, 21.116], [1.646, 1.184, 23.352], [1.746, 9.31, 20.98], [5.146, 7.806, 24.838], [3.397, 3.846, 24.455], [8.775, 4.395, 14.34], [5.148, 1.183, 23.353], [8.212, 4.164, 20.592], [1.635, 6.7, 21.153], [3.082, 8.53, 16.277], [3.395, 2.595, 22.869], [8.766, 0.27, 15.7], [5.209, 1.386, 21.227], [1.65, 4.994, 24.889], [3.396, 0.068, 23.067], [8.646, 6.44, 23.37], [1.646, 2.554, 24.823], [3.556, 1.423, 19.25], [10.397, 8.234, 20.798], [8.647, 10.251, 24.886], [10.397, 5.324, 23.077], [6.886, 8.005, 20.726], [10.395, 9.103, 24.465], [1.64, 0.468, 19.55], [1.892, 4.326, 17.656], [5.146, 2.553, 24.825], [10.389, 2.599, 22.872], [8.662, 5.532, 19.348], [5.147, 4.993, 24.888], [5.259, 0.233, 19.367], [10.387, 7.85, 22.884], [8.644, 7.808, 24.845], [0.026, 6.478, 16.488], [6.895, 2.597, 22.87], [8.601, 9.159, 20.983], [8.646, 1.187, 23.355], [6.986, 2.715, 20.814], [5.149, 6.435, 23.366], [6.898, 3.846, 24.458], [10.42, 9.909, 19.434], [4.972, 9.206, 20.681], [4.494, 2.159, 16.223], [3.308, 8.069, 20.78], [3.396, 9.102, 24.462], [6.898, 5.322, 23.075], [1.648, 10.249, 24.884], [8.538, 0.155, 19.482], [5.145, 10.249, 24.884], [1.644, 7.807, 24.837], [8.648, 4.995, 24.89], [4.921, 5.481, 19.532], [3.53, 2.706, 20.803], [6.897, 9.101, 24.464], [2.89, 4.459, 20.117], [1.647, 6.436, 23.367], [6.897, 0.069, 23.07], [3.394, 7.847, 22.881], [8.606, 6.717, 21.171], [3.396, 9.586, 17.226], [8.347, 6.76, 15.222], [2.184, 2.565, 15.312], [3.413, 0.562, 14.578], [9.837, 7.375, 15.552], [8.005, 9.536, 12.338], [6.77, 6.511, 19.284], [5.178, 4.414, 17.864], [7.436, 1.821, 15.616], [0.161, 3.115, 14.345], [7.755, 5.506, 14.49], [7.562, 0.29, 11.543], [0.047, 7.446, 14.126], [3.202, 1.55, 15.771], [10.243, 6.631, 11.688], [4.85, 10.029, 17.456], [6.52, 5.022, 15.193], [10.238, 1.183, 14.793], [10.364, 6.887, 19.276], [7.912, 4.377, 17.778], [6.769, 8.596, 12.273], [8.297, 9.872, 13.743], [0.83, 4.962, 13.572], [6.702, 1.69, 19.0], [2.826, 9.431, 18.693], [6.505, 3.24, 16.822], [2.614, 0.522, 16.828], [0.635, 3.462, 17.857]]}, "structure_after_r2SCAN": {"cell_angstrom": [10.5, 10.5, 30.0], "elements": "O Si Si Si O O O Si O O O Si Si O Si O Si Si Si O Si O O Si O O O Si Si O O O O O Si O O Si O O Si O O O O Si O O Si O O O O Si O Si O O O Si Si O O Si O O O O O O O O O O O O O O O Hf O O O Hf O O O Hf O O Hf O Hf O O O O Hf O O O Hf O O Hf O O Hf Hf Hf O O O Hf O Hf O O O O O Hf Hf Hf Hf O O O Hf Hf O O Hf O O O Hf Hf Hf O Hf O O O P O O O P P O O O Pa P O O P O O O O O O O O O O O Pa O P", "tags": "0011110000011011100100011010011000111010011111001101010011111000110111101221211111121212122121112112222112212112212122121212211112221222112122211111111111111111111111111111", "positions_angstrom": [[3.377, 3.662, 5.787], [4.443, 4.417, 6.771], [7.16, 6.537, 8.996], [3.708, 0.829, 13.008], [7.382, 6.159, 13.004], [4.009, 4.78, 12.731], [4.053, 10.207, 8.235], [3.452, 9.07, 7.232], [10.32, 10.194, 5.6], [0.429, 7.787, 6.884], [9.6, 4.135, 7.098], [5.175, 8.748, 11.832], [4.854, 0.083, 9.54], [0.727, 4.237, 5.143], [4.971, 3.549, 12.241], [3.741, 0.985, 10.268], [0.684, 6.448, 12.995], [1.226, 7.245, 8.232], [0.24, 4.218, 8.217], [0.721, 2.119, 18.408], [5.361, 7.169, 6.715], [0.87, 9.965, 8.055], [9.397, 2.346, 5.11], [9.727, 7.657, 10.562], [0.901, 1.072, 9.934], [4.699, 8.564, 6.328], [8.184, 2.423, 10.199], [9.644, 3.925, 5.511], [10.428, 0.563, 8.73], [2.184, 6.838, 12.515], [8.976, 0.091, 9.308], [4.219, 6.012, 6.648], [7.773, 5.666, 7.742], [6.551, 6.678, 5.723], [2.268, 1.589, 10.642], [4.865, 3.458, 10.633], [10.321, 3.675, 9.63], [0.819, 9.331, 6.555], [4.67, 2.128, 12.911], [2.749, 7.837, 8.07], [1.814, 3.294, 5.99], [8.434, 7.345, 9.622], [2.3, 1.191, 12.234], [4.442, 9.942, 12.616], [6.523, 3.903, 12.397], [3.494, 6.114, 11.929], [6.019, 4.172, 6.378], [0.948, 5.666, 8.328], [7.746, 0.911, 9.998], [6.297, 0.797, 9.279], [9.992, 1.498, 7.477], [9.453, 8.852, 15.883], [1.41, 1.772, 5.579], [3.631, 4.092, 9.826], [2.364, 9.515, 6.104], [7.235, 5.285, 6.233], [4.612, 7.276, 12.025], [2.37, 3.161, 10.268], [0.49, 7.89, 9.573], [9.374, 3.315, 10.889], [7.242, 5.169, 11.699], [4.112, 3.984, 8.295], [5.928, 7.349, 8.243], [10.37, 1.303, 5.896], [6.552, 5.811, 10.348], [10.088, 2.686, 12.16], [1.483, 3.366, 7.588], [9.188, 8.922, 11.528], [5.157, 9.194, 10.293], [8.682, 4.722, 11.218], [3.31, 5.602, 10.372], [8.346, 4.826, 5.116], [10.241, 3.419, 16.503], [3.265, 5.408, 23.001], [10.264, 0.157, 22.998], [6.81, 9.571, 19.142], [6.764, 7.935, 22.811], [5.16, 3.976, 20.608], [10.302, 4.388, 18.899], [1.497, 5.804, 19.164], [4.937, 6.803, 21.16], [8.775, 0.64, 17.511], [1.691, 1.616, 21.119], [10.265, 3.934, 24.387], [3.239, 6.87, 19.027], [8.513, 2.64, 24.758], [8.322, 1.431, 21.032], [1.514, 1.27, 23.28], [1.617, 9.379, 20.917], [5.014, 7.892, 24.766], [3.265, 3.932, 24.383], [8.769, 4.505, 14.288], [5.016, 1.27, 23.281], [8.072, 4.251, 20.519], [1.503, 6.768, 21.077], [2.949, 8.592, 16.168], [3.263, 2.681, 22.797], [8.646, 0.321, 15.667], [5.088, 1.46, 21.138], [1.518, 5.08, 24.817], [3.264, 0.154, 22.995], [8.514, 6.526, 23.298], [1.514, 2.64, 24.751], [3.412, 1.461, 19.184], [10.256, 8.302, 20.735], [8.515, 10.337, 24.814], [10.265, 5.41, 23.005], [6.756, 8.08, 20.657], [10.264, 9.19, 24.393], [1.508, 0.517, 19.5], [1.796, 4.345, 17.614], [5.015, 2.639, 24.753], [10.257, 2.685, 22.8], [8.533, 5.61, 19.278], [5.015, 5.079, 24.816], [5.138, 0.317, 19.301], [10.256, 7.937, 22.812], [8.512, 7.894, 24.773], [-0.067, 6.52, 16.462], [6.763, 2.683, 22.798], [8.463, 9.244, 20.925], [8.514, 1.273, 23.283], [6.85, 2.804, 20.754], [5.017, 6.522, 23.294], [6.766, 3.932, 24.386], [10.281, 9.969, 19.375], [4.817, 9.288, 20.582], [4.37, 2.237, 16.219], [3.172, 8.133, 20.725], [3.265, 9.188, 24.39], [6.767, 5.408, 23.003], [1.516, 10.335, 24.812], [8.42, 0.228, 19.446], [5.014, 10.335, 24.812], [1.512, 7.894, 24.765], [8.516, 5.081, 24.818], [4.798, 5.559, 19.465], [3.395, 2.769, 20.741], [6.765, 9.188, 24.392], [2.756, 4.522, 20.07], [1.515, 6.523, 23.295], [6.766, 0.155, 22.998], [3.262, 7.933, 22.809], [8.475, 6.81, 21.089], [3.24, 9.619, 17.156], [8.274, 6.844, 15.157], [2.093, 2.568, 15.189], [3.428, 0.585, 14.566], [9.775, 7.424, 15.518], [7.986, 9.537, 12.299], [6.642, 6.583, 19.215], [5.099, 4.466, 17.81], [7.298, 1.839, 15.567], [0.069, 3.154, 14.336], [7.699, 5.567, 14.455], [7.553, 0.295, 11.502], [0.014, 7.447, 14.099], [3.114, 1.589, 15.728], [10.249, 6.627, 11.673], [4.69, 10.061, 17.409], [6.482, 5.045, 15.145], [10.108, 1.248, 14.756], [10.237, 6.949, 19.212], [7.821, 4.459, 17.697], [6.768, 8.586, 12.207], [8.249, 9.883, 13.704], [0.831, 4.94, 13.519], [6.564, 1.802, 18.897], [2.621, 9.454, 18.583], [6.414, 3.277, 16.832], [2.478, 0.578, 16.752], [0.528, 3.512, 17.819]]}, "run_times": ["melt and quench of 2 cells with the learned potential PET-MAD, 64 runs (172 atoms): 2,131 to 17,304 s each on 4 vCPUs (AMD EPYC, Intel Xeon).", "r²SCAN relaxation, 128 runs (172 atoms): 285 to 2,963 s each on 16 vCPUs (AMD EPYC, Intel Xeon).", "HSE06 single point, 4 runs (172 atoms): 396 to 627 s each on 16 vCPUs (AMD EPYC)."]}